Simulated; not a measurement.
{"formula": "Tl4Ce3NpS8", "space_group": "R-3m", "property": "Bader charges", "method": {"name": "r²SCAN+rVV10, with Bader's analysis of the density", "program": "our DFT code", "known_error": "In our tests on over 100 crystals, our DFT code's and VASP's mean charges of an element differed by 0.01 e in the median, and by about 0.3 e at most, in perchlorates, where our DFT code's match a calculation with all the electrons."}, "notes": ["A Bader charge is not an oxidation state: in a salt it's usually smaller, and in an alloy it also counts how the atoms share the space.", "Our own script averages the atoms' charges, and gives any maximum of the density on a bond between two like atoms of a non-metal or metalloid to those atoms.", "The values leave out spin–orbit coupling.", "The remaining notes are on the crystal's structure and ground state.", "r²SCAN leaves the 4f electron of trivalent Ce at the Fermi level, which can make an insulator a metal. A partly filled 4f shell has several states in r²SCAN, and a calculation can end in one that is up to 0.1 eV per atom above the lowest.", "A partly filled 5f shell has several states in r²SCAN, and a calculation can end in one that is up to 0.1 eV per atom above the lowest, with another gap and another ranking of the magnetic orders.", "The ground state's moments on neptunium are the spins alone, without the orbital moments that spin–orbit coupling brings. The real moments on neptunium, and their order, may be quite different, or they may vanish.", "r²SCAN puts the filled 5f levels of neptunium too high and the empty ones too low, so the real gap may be much wider than r²SCAN's.", "With spin–orbit coupling a gap in r²SCAN+rVV10 is usually too narrow, so it needn't be nearer the real one than the gap without.", "r²SCAN+rVV10 can choose the wrong magnetic order, or give one to a crystal that really has none."], "caution": "The crystal's structure or ground state is in some doubt; see the notes after the results.", "values": {"mean_charges_e": {"Tl": 0.59, "Ce": 1.86, "Np": 1.89, "S": -1.23}, "mean_basin_volumes_Å3": {"Tl": 30.9, "Ce": 20.4, "Np": 21.2, "S": 30.0}}, "structure": {"cell": {"a": 8.356, "c": 22.13}, "sites": [["Tl", "3a", 0, 0, 0], ["Tl", "9e", 0.5, 0, 0], ["Ce", "9d", 0.5, 0, 0.5], ["Np", "3b", 0, 0, 0.5], ["S", "6c", 0, 0, 0.2357], ["S", "18h", 0.1648, 0.8352, 0.5683]], "relaxed_in": "r²SCAN+rVV10", "starting_structure": "a calculated one from the Alexandria database"}, "ground_state": {"method": "r²SCAN+rVV10", "program": "our DFT code", "energy_above_hull_meV_per_atom": 1, "magnetic_order": "ferrimagnetic", "kind_of_order_is_decided_in_this_method": false}, "notes_on_the_results": {"notes": ["The remaining notes are on the crystal's structure and ground state.", "The magnetic order is undecided, since the states that were compared may fill their orbitals differently."]}, "run_times": {"this_property": ["Our DFT code, r²SCAN+rVV10 single point with Bader charges (16 atoms, 96 k-points, spin-polarised): 54 s on 16 vCPUs (AMD EPYC)."]}}